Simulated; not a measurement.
{"formula": "Co2Ni3Ir", "space_group": "Cmmm", "property": "magnetic ground state among collinear orders", "method": {"name": "r²SCAN", "program": "dft", "known_error": "On metals of V to Ni other than oxides and halides in our tests, it told rightly whether a magnet has a net moment or is an antiferromagnet in 82 of 96, made strong magnets' net moments 14% too large on average, and gave moments to 13 of 22 that have no magnetic order. Its competing phases and elements may have used any of our builds. Put on one zero, their energies agreed within 0.13 meV per atom in nine of ten, but about one magnetic run in fifty ended in another state."}, "notes": ["The moments are spins alone, and a site's is that within a sphere whose radius is about 0.4 of its atom's shortest bond.", "A label such as Ni1 counts that element's sites, in the structure's order.", "The values with spin–orbit coupling rest on a further run, with no atom moved and the spins started along c. All the others leave it out.", "Moments that are too large can reverse the polarisation's sign, as they do in iron.", "r²SCAN puts the magnetic metals Cr, Fe and Co too low in energy beside many of their compounds, so one that has been made can seem unstable, most of all where that element is among its competing phases.", "In our tests r²SCAN made most magnetic metals' net moments too large, a few by over half. A weak moment can be several times too large, and even a large one may not be real.", "The magnetic orders were compared without spin–orbit coupling, which is strong on Ir, and can change which is lowest."], "caution": "Some of these results are doubtful; see the notes after them.", "values": {"magnetic_order": "ferromagnetic", "kind_of_order_is_decided_in_this_method": true, "net_moment_μB_per_formula_unit": 7.07, "magnetisation_T": 1.2, "site_moments_μB": {"Co": 2.09, "Ni1": 0.83, "Ni2": 0.83, "Ir": 0.83}, "spin_polarisation_at_fermi_level_percent": -36, "with_spin_orbit": {"sizes_of_spin_moments_μB": {"Co": 2.09, "Ni": 0.84, "Ir": 0.83}, "net_spin_moment_μB_per_formula_unit": 7.1}, "without_it_on_the_same_k_points": {"sizes_of_spin_moments_μB": {"Co": 2.1, "Ni": 0.86, "Ir": 0.86}, "net_spin_moment_μB_per_formula_unit": 7.19}, "list_of_orders": [{"order": "parallel spins", "energy_meV_per_magnetic_atom": 0}, {"order": "spins opposed in none of the Co–Co pairs at 2.45 Å, half of the Co–Ni2 pairs at 2.48 Å and all of the Co–Co pairs at 3.67 Å (0.2 μB on Ni and 0.5 μB on Ir)", "energy_meV_per_magnetic_atom": 113}, {"order": "spins opposed in half of the Co–Co pairs at 2.45 Å and all at 3.67 Å (0.1 μB on Ni and 0.1 μB on Ir)", "energy_meV_per_magnetic_atom": 148}, {"order": "spins opposed in all of the Co–Co pairs at 2.45 Å, all of the Co–Ni2 pairs at 2.48 Å and none of the Co–Co pairs at 3.67 Å (0.6 μB on Ni)", "energy_meV_per_magnetic_atom": 157}]}, "structure": {"cell": {"a": 3.577, "b": 10.409, "c": 3.678}, "sites": [["Co", "4i", 0, 0.3299, 0], ["Ni", "2c", 0.5, 0, 0.5], ["Ni", "4j", 0, 0.1695, 0.5], ["Ir", "2a", 0, 0, 0]], "relaxed_in": "r²SCAN", "starting_structure": "a calculated one from the Alexandria database"}, "ground_state": {"method": "r²SCAN", "program": "dft", "energy_above_hull_meV_per_atom": 15}, "notes_on_the_results": {"notes": ["By their coarse meshes of k-points, the list's energies can be several meV off.", "The polarisation is averaged over about 0.1 eV, and is negative since it favours the minority spin.", "This is the lowest state found from 30 collinear starts. The list's distances and energies, per Co or Ni atom, are from rougher runs with fewer k-points, on the structure relaxed from parallel spins. With the two compared states relaxed and with the full k-points, the best other state lies 112 meV per Co or Ni atom higher. The list leaves out further states, from +160 up."]}}